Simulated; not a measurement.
{"formula": "Rb3Mn2PdCl9", "space_group": "P-3m1", "property": "orbital make-up of the electronic states", "method": {"name": "r²SCAN+U+rVV10 (U = 1.7 eV on Mn), with Löwdin's projections of the states", "program": "our DFT code", "known_error": "In our tests on eleven compounds of Cr to Ni, VASP's U, which acts on other orbitals than our DFT code's, gave the d states 1 to 9 points more of the valence edge, in one made the lowest empty state another band's, and moved the d states' centre up by up to 0.4 eV and the anion's p down by up to 0.6 in the five where those were compared, while another choice of orbitals often changes a share by 10 to 60% of itself."}, "notes": ["Our DFT code projects the states on free atoms' orbitals, made orthogonal by Löwdin's method, and our own script averages over energy, so counts and shares are approximate.", "A shell's centre is the mean energy of the middle 80% of its filled states, over all its element's atoms, and its marks are the means around their 10% and 90% points. Its count includes its share of the bonds, so a formally empty shell has one too.", "Energies are from the valence-band top, and states are counted down to −12 eV, or −17 for Rb 4p and Cl 3p. A shell may have gaps between its marks, so its centre is a mean and needn't be a level. Weight in a distant band can pull a mark far out, and the centre too.", "The U lowers the filled states of the shell that it acts on and raises the empty ones, so these figures depend on its size.", "The shares of the highest filled and the lowest empty state are means over any states that are degenerate with them. Those within 0.3 eV can differ, since a flatter band nearby can outweigh that state.", "The rest of the states lies in shells that aren't named, such as most elements' outer s, or in no orbital, as between the atoms. Most metals' empty p shells aren't projected on, so their neighbours' counts and shares take in part of that weight.", "These states are calculated without spin–orbit coupling, which would split Rb 4p.", "The remaining notes are on the crystal's structure and ground state.", "r²SCAN+U+rVV10 can choose the wrong magnetic order, or give one to a crystal that really has none."], "caution": "The crystal's structure or ground state is in some doubt; see the notes after the results.", "values": {"filled_shells": {"Rb 4p": {"electrons_per_atom": 6.0, "centre_eV": -9.29, "lower_mark_eV": -9.3, "upper_mark_eV": -9.2}, "Mn 3d": {"electrons_per_atom": 5.2, "centre_eV": -2.91, "lower_mark_eV": -4.3, "upper_mark_eV": -0.9}, "Pd 4d": {"electrons_per_atom": 8.7, "centre_eV": -1.88, "lower_mark_eV": -4.2, "upper_mark_eV": -0.3}, "Cl 3p": {"electrons_per_atom": 5.6, "centre_eV": -2.26, "lower_mark_eV": -4.2, "upper_mark_eV": -0.9}}, "shares_within_0.3_eV_of_the_valence_band_top_percent": {"Cl 3p": 51, "Pd 4d": 38, "Mn 3d": 6, "the rest": 5}, "shares_within_0.3_eV_of_the_conduction_band_bottom_percent": {"Pd 4d": 59, "Cl 3p": 27, "Mn 3d": 3, "the rest": 12}, "shares_of_the_highest_filled_state_percent": {"Cl 3p": 52, "Pd 4d": 39, "Mn 3d": 5, "the rest": 4}, "shares_of_the_lowest_empty_state_percent": {"Pd 4d": 63, "Cl 3p": 22, "Mn 3d": 1, "the rest": 14}}, "structure": {"cell": {"a": 7.066, "c": 8.654}, "sites": [["Rb", "1a", 0, 0, 0], ["Rb", "2d", "1/3", "2/3", 0.3363], ["Mn", "2d", "1/3", "2/3", 0.832], ["Pd", "1b", 0, 0, 0.5], ["Cl", "3e", 0.5, 0, 0], ["Cl", "6i", 0.1673, 0.8327, 0.6681]], "relaxed_in": "r²SCAN+U+rVV10 (U = 1.7 eV on Mn)", "starting_structure": "a calculated one from the Alexandria database"}, "ground_state": {"method": "r²SCAN+U+rVV10", "program": "our DFT code", "energy_above_hull_meV_per_atom": 15, "magnetic_order": "antiferromagnetic"}, "notes_on_the_results": {"notes": ["The highest energy at which Rb 4p holds most of the states is −9.22 eV, and the next band begins 3.75 eV above that.", "The remaining notes are on the crystal's structure and ground state.", "The crystal has moments on Pd, which has no U, and in our tests on such compounds the gap in r²SCAN+U+rVV10 was typically a third of HSE06's."]}, "run_times": {"this_property": ["Our DFT code, r²SCAN+U+rVV10 single point with density of states (30 atoms, 48 k-points, 324-point k-mesh for the density of states, spin-polarised): 3.2 min on 16 vCPUs (Intel Xeon)."]}}